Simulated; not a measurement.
{"series": "Binding of NCS⁻, to give M(III) with 1 × thiocyanate, at a net charge of +2", "what_changes": "the element M", "about": "These values are gathered from the members' own records, and the series may have further members that aren't given here. A pair of members is compared in the methods that have both. The methods disagree on it if two put it in opposite orders, each by more than any stated margin, and it's otherwise too close to tell if one is within that margin. Signs are counted likewise. A percentage is null where the mean size is within the margin. Agreement between methods doesn't show that they're right.", "quantities": [{"quantity": "log₁₀ K of binding, with 12 outer waters", "methods_and_checks": ["Single points in def2-TZVPD and SMD water, with any CCSD(T) in a local approximation (DLPNO) and near its basis limit, on B3LYP-D4's structures and vibrations of the lowest forms that a learned potential proposed, at 25 °C. Any CCSD(T) has ωB97M-V's outer waters. All methods share their arrangements, which scatter by about 6 kJ/mol a solute, so small differences between members may be chance. Against 553 binding constants that were measured, or follow from measured constants, ωB97M-V's values with 12 outer waters were 2.5 powers of ten off on average (50% of their mean size), with a mean error of +1.8. The other methods' average misses were: PBE0-D3(BJ) 3.3, r²SCAN-D4 2.9, CCSD(T) 2.5 (on 131). Between like-charged cases that differ only in the ion or the ligand, the 2741 changes were off by 67% of their measured mean size, and 92% of the 1754 of a power of ten or more had the right sign. Within one oxidation state, the 2708 changes were off by 67% of their measured mean size, and 92% of the 1736 of a power of ten or more had the right sign. The check of ωB97M-V, whose marks were 2 powers of ten, 50% and 85%, was missed."], "members": [{"member": "Al", "note": "[Al(H₂O)₆]³⁺ + NCS⁻ ⇌ [Al(NCS)(H₂O)₅]²⁺ + H₂O.", "ωB97M-V": 0.4, "PBE0-D3(BJ)": 1.2, "r²SCAN-D4": 0.9, "CCSD(T)": -0.3}, {"member": "Fe", "note": "[Fe(H₂O)₆]³⁺ + NCS⁻ ⇌ [Fe(NCS)(H₂O)₅]²⁺ + H₂O.", "ωB97M-V": 0.6, "PBE0-D3(BJ)": 2.8, "r²SCAN-D4": 4.4}, {"member": "Ga", "note": "[Ga(H₂O)₆]³⁺ + NCS⁻ ⇌ [Ga(NCS)(H₂O)₅]²⁺ + H₂O.", "ωB97M-V": -2.9, "PBE0-D3(BJ)": -1.8, "r²SCAN-D4": -2.6, "CCSD(T)": -2.9}, {"member": "Ru", "note": "[Ru(H₂O)₆]³⁺ + NCS⁻ ⇌ [Ru(NCS)(H₂O)₅]²⁺ + H₂O. Its record lists a doubt.", "ωB97M-V": 4.8, "PBE0-D3(BJ)": 6.2, "r²SCAN-D4": 7.0}, {"member": "In", "note": "[In(H₂O)₆]³⁺ + NCS⁻ ⇌ [In(NCS)(H₂O)₅]²⁺ + H₂O.", "ωB97M-V": 3.4, "PBE0-D3(BJ)": 3.7, "r²SCAN-D4": 2.8, "CCSD(T)": 3.5}, {"member": "Ce", "note": "[Ce(H₂O)₈]³⁺ + NCS⁻ ⇌ [Ce(NCS)(H₂O)₇]²⁺ + H₂O.", "ωB97M-V": 1.4, "PBE0-D3(BJ)": 2.0, "r²SCAN-D4": 1.5}], "agreement": {"margin": 0.5, "all methods": {"on_each_member's_sign": {"agree": 5, "disagree": 0, "too_close_to_tell": 1}, "on_each_pair's_order": {"agree": 12, "disagree": 2, "too_close_to_tell": 1}}, "PBE0-D3(BJ) against ωB97M-V": {"on_each_member's_sign": {"agree": 5, "disagree": 0, "too_close_to_tell": 1}, "on_each_pair's_order": {"agree": 13, "disagree": 1, "too_close_to_tell": 1}, "mean_difference": 1.07, "mean_absolute_difference_as_percent_of_the_mean_size": 47.4, "mean_absolute_difference_in_changes_between_members_as_percent_of_their_mean_size": 25.3}, "r²SCAN-D4 against ωB97M-V": {"on_each_member's_sign": {"agree": 5, "disagree": 0, "too_close_to_tell": 1}, "on_each_pair's_order": {"agree": 12, "disagree": 2, "too_close_to_tell": 1}, "mean_difference": 1.05, "mean_absolute_difference_as_percent_of_the_mean_size": 55.6, "mean_absolute_difference_in_changes_between_members_as_percent_of_their_mean_size": 59.0}, "CCSD(T) against ωB97M-V": {"on_each_member's_sign": {"agree": 2, "disagree": 0, "too_close_to_tell": 1}, "on_each_pair's_order": {"agree": 3, "disagree": 0}, "mean_difference": -0.2, "mean_absolute_difference_as_percent_of_the_mean_size": 11.9, "mean_absolute_difference_in_changes_between_members_as_percent_of_their_mean_size": 12.7}}}, {"quantity": "log₁₀ K of binding, with no outer waters", "methods_and_checks": ["Single points in def2-TZVPD and SMD water, with any CCSD(T) in a local approximation (DLPNO) and near its basis limit, on B3LYP-D4's structures and vibrations of the lowest forms that a learned potential proposed, at 25 °C. Each species' form was chosen by ωB97M-V, allowing for outer waters, and so needn't be its lowest without them, or in another method. Against 553 binding constants that were measured, or follow from measured constants, ωB97M-V's values with no outer waters were 9.3 powers of ten off on average (185% of their mean size), with a mean error of +9.3. The other methods' average misses were: PBE0-D3(BJ) 10.0, r²SCAN-D4 10.1, LC-ωPBE-D3(BJ) 10.4, CCSD(T) 9.1 (on 188). Between like-charged cases that differ only in the ion or the ligand, the 2741 changes were off by 121% of their measured mean size, and 93% of the 1754 of a power of ten or more had the right sign. Within one oxidation state, the 2708 changes were off by 120% of their measured mean size, and 93% of the 1736 of a power of ten or more had the right sign. The check of ωB97M-V, whose marks were 2 powers of ten, 50% and 85%, was missed."], "members": [{"member": "Al", "note": "[Al(H₂O)₆]³⁺ + NCS⁻ ⇌ [Al(NCS)(H₂O)₅]²⁺ + H₂O.", "ωB97M-V": 7.3, "PBE0-D3(BJ)": 8.8, "r²SCAN-D4": 8.6, "LC-ωPBE-D3(BJ)": 8.2, "CCSD(T)": 6.6}, {"member": "Fe", "note": "[Fe(H₂O)₆]³⁺ + NCS⁻ ⇌ [Fe(NCS)(H₂O)₅]²⁺ + H₂O.", "ωB97M-V": 10.8, "PBE0-D3(BJ)": 14.4, "r²SCAN-D4": 17.0, "LC-ωPBE-D3(BJ)": 11.4}, {"member": "Ga", "note": "[Ga(H₂O)₆]³⁺ + NCS⁻ ⇌ [Ga(NCS)(H₂O)₅]²⁺ + H₂O.", "ωB97M-V": 9.0, "PBE0-D3(BJ)": 10.4, "r²SCAN-D4": 10.3, "LC-ωPBE-D3(BJ)": 10.0, "CCSD(T)": 9.0}, {"member": "Ru", "note": "[Ru(H₂O)₆]³⁺ + NCS⁻ ⇌ [Ru(NCS)(H₂O)₅]²⁺ + H₂O. Its record lists a doubt.", "ωB97M-V": 13.0, "PBE0-D3(BJ)": 16.6, "r²SCAN-D4": 18.0, "LC-ωPBE-D3(BJ)": 13.9}, {"member": "In", "note": "[In(H₂O)₆]³⁺ + NCS⁻ ⇌ [In(NCS)(H₂O)₅]²⁺ + H₂O.", "ωB97M-V": 8.9, "PBE0-D3(BJ)": 10.1, "r²SCAN-D4": 10.0, "LC-ωPBE-D3(BJ)": 9.8, "CCSD(T)": 9.0}, {"member": "Ce", "note": "[Ce(H₂O)₈]³⁺ + NCS⁻ ⇌ [Ce(NCS)(H₂O)₇]²⁺ + H₂O.", "ωB97M-V": 3.2, "PBE0-D3(BJ)": 4.2, "r²SCAN-D4": 4.5, "LC-ωPBE-D3(BJ)": 3.6}], "agreement": {"margin": 0.5, "all methods": {"on_each_member's_sign": {"agree": 6, "disagree": 0}, "on_each_pair's_order": {"agree": 14, "disagree": 0, "too_close_to_tell": 1}}, "PBE0-D3(BJ) against ωB97M-V": {"on_each_member's_sign": {"agree": 6, "disagree": 0}, "on_each_pair's_order": {"agree": 14, "disagree": 0, "too_close_to_tell": 1}, "mean_difference": 2.05, "mean_absolute_difference_as_percent_of_the_mean_size": 23.6, "mean_absolute_difference_in_changes_between_members_as_percent_of_their_mean_size": 34.1}, "r²SCAN-D4 against ωB97M-V": {"on_each_member's_sign": {"agree": 6, "disagree": 0}, "on_each_pair's_order": {"agree": 14, "disagree": 0, "too_close_to_tell": 1}, "mean_difference": 2.7, "mean_absolute_difference_as_percent_of_the_mean_size": 31.0, "mean_absolute_difference_in_changes_between_members_as_percent_of_their_mean_size": 61.4}, "LC-ωPBE-D3(BJ) against ωB97M-V": {"on_each_member's_sign": {"agree": 6, "disagree": 0}, "on_each_pair's_order": {"agree": 14, "disagree": 0, "too_close_to_tell": 1}, "mean_difference": 0.783, "mean_absolute_difference_as_percent_of_the_mean_size": 9.0, "mean_absolute_difference_in_changes_between_members_as_percent_of_their_mean_size": 6.5}, "CCSD(T) against ωB97M-V": {"on_each_member's_sign": {"agree": 3, "disagree": 0}, "on_each_pair's_order": {"agree": 2, "disagree": 0, "too_close_to_tell": 1}, "mean_difference": -0.2, "mean_absolute_difference_as_percent_of_the_mean_size": 3.2, "mean_absolute_difference_in_changes_between_members_as_percent_of_their_mean_size": 47.1}}}, {"quantity": "the product's shortest bond from the centre to that ligand, in Å", "methods_and_checks": ["B3LYP-D4 in C-PCM water, with no outer waters. Each species' form was chosen by ωB97M-V, allowing for outer waters, and so needn't be its lowest without them, or in another method."], "members": [{"member": "Al", "note": "In [Al(NCS)(H₂O)₅]²⁺.", "B3LYP-D4": 1.874}, {"member": "Fe", "note": "In [Fe(NCS)(H₂O)₅]²⁺.", "B3LYP-D4": 1.898}, {"member": "Ga", "note": "In [Ga(NCS)(H₂O)₅]²⁺.", "B3LYP-D4": 1.912}, {"member": "Ru", "note": "In [Ru(NCS)(H₂O)₅]²⁺.", "B3LYP-D4": 1.925}, {"member": "In", "note": "In [In(NCS)(H₂O)₅]²⁺.", "B3LYP-D4": 2.094}, {"member": "Ce", "note": "In [Ce(NCS)(H₂O)₇]²⁺.", "B3LYP-D4": 2.502}]}]}